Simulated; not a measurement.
{"material": "amorphous SiO₂/largely crystalline HfO₂ with an oxide layer of 75% Gd and 25% Be", "family": "dipole layers between amorphous silica and largely crystalline hafnia", "design": {"dopant": "Be", "codopant": "Gd", "share": 75}, "added_cations_1e14_per_cm2": {"Be": 1.81, "Gd": 5.44}, "method": "Learned potentials made this structure. NEP89 quenched the two films, and PET-MAD relaxed them, and then, with every mass set to 25 u, melted the middle of the stack at 5000 K, held it at 3200 K for 4.5 ps, cooled it to 1400 K in 9 ps and then to 100 K, and relaxed it. r²SCAN in VASP at 420 eV (PAW, Γ point, dipole correction) then relaxed it for up to 12 steps, towards 0.12 eV/Å. Atoms tagged 0 stayed where the potentials put them, and those tagged 2 moved as one body. A threshold shift is the vacuum step of a blank, which is the same stack with a layer of HfO₂, less this stack's. The learned potential is poor for open 4f shells, so it melted Y in place of Gd, and only the DFT relaxation tells the two apart. There Gd is trivalent, with its 4f electrons held in the core, so their levels are left out of the gap. Our DFT code has no PAW file of Eu, Gd or Yb with 4f in the core, so VASP calculated these cells. The undoped ones are our DFT code's.", "check_against_measurements": "This method missed its check: for six elements, differences between mean shifts were 0.32 V off, where 0.25 was allowed and predicting no change gives 0.44. That supports a large change's direction, and not its size. The other quantities are unchecked. No measured shift was compared for Be. Measured with Gd alone, in other stacks: about −0.35 V from a cap of unknown dose, though +0.11 V without the gate's silicon overlayer (Caraveo-Frescas et al., Applied Physics Letters, 2012).", "limits": "There is no silicon channel, gate metal or fixed charge, and the layer was put at the interface by hand. The potentials have no explicit long-range electrostatics. PET-MAD's energies favour large dipoles more than r²SCAN's do, so it probably exaggerates differences between layers. The slab's free faces can set its gap. The melt's height is fixed by an assumed volume for each oxide, which the added thickness mostly repeats.", "note": "This is one small glass. Its step scatters from glass to glass by 0.6 to 1.2 V, depending on the layer, so only the mean of many is a prediction. A state's shares are of its weight inside VASP's PAW spheres, and another division would give other shares.", "zero_of_the_shifts": "The blank only adds HfO₂ to HfO₂, which should shift nothing, yet its vacuum step lies 0.26 ± 0.05 V from that of the stack with no layer, for an unknown cause. So the zero of these shifts is unsure by about that much, and those from the blank were mostly more negative than the measured ones.", "threshold_shift_of_all_cells_V": {"mean": -0.339, "standard_error": 0.062, "cells": 125, "mean_from_the_stack_with_no_layer": -0.072}, "r2SCAN": {"vacuum_step_hafnia_less_silica_eV": -2.241, "slab_gap_eV": 3.266, "highest_filled_state_shares": {"Si": 0.01, "O": 0.94, "Hf": 0.0, "Gd": 0.05, "Be": 0.0}, "lowest_empty_state_shares": {"Si": 0.0, "O": 0.14, "Hf": 0.86, "Gd": 0.0, "Be": 0.0}, "threshold_shift_V": 0.697, "largest_force_left_eV_per_angstrom": 0.303, "dopants": {"Be": {"effective_coordination_number": 2.95, "oxygen_bond_angstrom": 1.581, "share_of_its_oxygens_on_Si": 0.71, "share_of_its_oxygens_on_Hf": 0.14}, "Gd": {"effective_coordination_number": 5.24, "oxygen_bond_angstrom": 2.302, "share_of_its_oxygens_on_Si": 0.74, "share_of_its_oxygens_on_Hf": 0.3}}, "Si_O_Si_bridges": 38, "oxygens_on_one_Si": 20, "O_O_bonds": 0}, "structure_from_the_learned_potentials": {"cell_angstrom": [10.5, 10.5, 29.0], "elements": "Si O Si Si Si O O O O Si O O Si O O O O O Si O O Si O O Si Si O Si O Si O O O O Si O O Si O Si O O O Si Si O Si Si Si O Si O O O Si O O O O O O O O Si O O O O O Si O O Hf O Hf O O O O O O Hf O O O Hf Hf O Hf O O Hf Hf Hf O O Hf O Hf O O Hf Hf Hf O Hf O O O Hf O O Hf Hf Hf O O O O O O Hf O O Hf O O O O O O O O O O Hf O O Hf Hf O O O O O O O Gd O O O O Gd O O Gd Be O Gd Gd O Be Gd", "tags": "0000100111000100000111001101100111011011100001101100001110011011110010002212121222122121222221112111211221222211221221211221112222211111121111111111111111111111111", "positions_angstrom": [[8.664, 9.329, 6.376], [10.185, 8.838, 6.315], [7.684, 6.596, 6.229], [7.259, 2.282, 8.655], [6.704, 4.446, 10.897], [2.057, 10.131, 6.297], [5.978, 1.662, 7.861], [3.004, 3.626, 16.67], [0.342, 6.391, 12.374], [1.839, 1.828, 9.131], [9.453, 3.037, 5.382], [3.985, 9.291, 7.772], [4.941, 5.082, 6.402], [0.598, 0.808, 8.881], [10.035, 4.465, 7.631], [1.264, 8.725, 8.361], [8.048, 9.364, 7.896], [1.68, 3.224, 8.428], [7.469, 8.053, 8.696], [3.646, 0.874, 12.168], [3.751, 7.112, 9.492], [3.733, 3.73, 15.142], [6.226, 5.941, 5.886], [8.746, 0.332, 5.766], [4.458, 5.611, 9.502], [1.078, 5.123, 11.687], [8.416, 2.32, 7.54], [8.404, 10.166, 10.422], [1.894, 2.156, 10.723], [5.539, 1.998, 6.315], [4.389, 0.881, 6.045], [5.811, 5.749, 10.451], [9.908, 9.566, 10.178], [7.795, 0.975, 9.664], [3.386, 0.126, 7.086], [7.287, 5.343, 16.058], [0.66, 5.032, 10.097], [2.026, 5.938, 6.25], [7.733, 9.017, 16.36], [3.368, 9.905, 11.492], [6.9, 3.517, 9.552], [6.88, 1.986, 5.393], [7.811, 8.13, 5.628], [4.512, 8.522, 9.073], [0.859, 4.606, 8.545], [8.414, 0.041, 12.008], [8.49, 8.583, 15.037], [1.22, 8.806, 6.739], [0.444, 6.842, 16.058], [2.595, 5.263, 12.23], [9.922, 4.499, 6.002], [8.8, 5.603, 5.607], [1.813, 5.718, 7.85], [5.887, 7.891, 8.555], [9.325, 0.607, 13.245], [0.395, 0.984, 12.769], [3.072, 8.991, 12.799], [4.932, 5.23, 8.006], [3.539, 5.602, 5.784], [1.998, 9.845, 10.593], [0.514, 3.655, 12.317], [0.9, 5.006, 5.486], [4.536, 9.447, 10.422], [0.834, 9.812, 9.495], [7.703, 8.607, 10.246], [5.983, 3.648, 12.128], [4.967, 3.49, 6.091], [1.839, 7.519, 5.996], [2.75, 2.938, 14.021], [8.409, 1.913, 5.968], [7.998, 6.759, 7.843], [3.024, 1.074, 8.33], [6.196, 5.227, 22.092], [7.308, 3.477, 21.802], [4.834, 0.061, 19.463], [10.029, 10.474, 21.604], [8.939, 9.028, 19.13], [7.638, 1.728, 23.616], [8.803, 2.022, 13.803], [4.829, 1.724, 23.568], [10.028, 3.47, 21.6], [3.532, 10.474, 23.191], [6.362, 0.065, 18.139], [2.059, 10.473, 21.799], [7.309, 10.479, 21.802], [3.045, 8.71, 16.737], [0.944, 1.724, 22.081], [5.82, 7.048, 17.911], [0.946, 8.724, 22.083], [2.387, 8.725, 23.613], [2.387, 1.727, 23.607], [8.784, 3.474, 23.189], [0.946, 5.223, 22.082], [10.047, 3.269, 19.476], [5.813, 3.506, 17.935], [9.481, 7.293, 15.559], [6.197, 8.728, 22.09], [0.902, 5.324, 15.718], [10.03, 7.139, 19.478], [5.789, 5.286, 19.885], [4.78, 10.477, 21.608], [4.442, 6.962, 19.323], [1.935, 5.066, 17.83], [8.783, 10.476, 23.191], [7.64, 5.225, 23.618], [1.986, 1.601, 17.219], [10.081, 1.725, 23.56], [4.83, 5.226, 23.566], [2.058, 6.974, 21.8], [6.193, 1.727, 22.091], [0.974, 1.764, 15.534], [5.101, 2.902, 15.059], [3.532, 6.973, 23.192], [3.53, 3.474, 23.191], [10.378, 10.457, 19.437], [10.026, 6.973, 21.6], [4.83, 8.724, 23.563], [5.949, 8.684, 19.975], [2.387, 5.224, 23.612], [9.003, 1.44, 18.999], [5.981, 1.82, 20.004], [8.786, 6.974, 23.191], [7.64, 8.73, 23.617], [0.803, 1.719, 20.048], [4.597, 3.386, 19.495], [0.467, 5.237, 19.8], [4.779, 6.975, 21.607], [10.082, 5.222, 23.557], [4.779, 3.474, 21.608], [2.059, 3.476, 21.795], [10.082, 8.72, 23.56], [8.291, 3.879, 18.736], [1.526, 7.91, 15.505], [8.245, 6.707, 18.68], [3.601, 1.651, 18.864], [7.195, 8.61, 18.235], [3.262, 4.902, 19.353], [7.308, 6.978, 21.807], [7.296, 1.992, 18.044], [6.965, 5.26, 17.988], [3.072, 6.795, 17.76], [3.797, 9.018, 18.692], [3.093, 0.223, 16.148], [0.807, 3.317, 17.936], [4.15, 8.153, 15.368], [7.695, 7.539, 14.073], [0.799, 8.647, 20.007], [8.752, 6.591, 12.339], [1.052, 10.483, 17.879], [7.834, 2.348, 16.286], [0.466, 6.765, 17.692], [8.784, 5.022, 14.06], [3.007, 6.994, 13.843], [3.888, 5.269, 14.745], [3.709, 4.319, 10.057], [0.052, 3.484, 14.488], [8.156, 6.081, 15.017], [9.292, 9.796, 14.291], [3.772, 3.265, 11.892], [2.42, 0.672, 14.082], [8.152, 4.988, 11.255], [0.809, 2.206, 11.809], [7.1, 3.402, 14.533]]}, "structure_after_r2SCAN": {"cell_angstrom": [10.5, 10.5, 29.0], "elements": "Si O Si Si Si O O O O Si O O Si O O O O O Si O O Si O O Si Si O Si O Si O O O O Si O O Si O Si O O O Si Si O Si Si Si O Si O O O Si O O O O O O O O Si O O O O O Si O O Hf O Hf O O O O O O Hf O O O Hf Hf O Hf O O Hf Hf Hf O O Hf O Hf O O Hf Hf Hf O Hf O O O Hf O O Hf Hf Hf O O O O O O Hf O O Hf O O O O O O O O O O Hf O O Hf Hf O O O O O O O Gd O O O O Gd O O Gd Be O Gd Gd O Be Gd", "tags": "0000100111000100000111001101100111011011100001101100001110011011110010002212121222122121222221112111211221222211221221211221112222211111121111111111111111111111111", "positions_angstrom": [[8.664, 9.329, 6.376], [10.185, 8.838, 6.315], [7.684, 6.596, 6.229], [7.259, 2.282, 8.655], [6.747, 4.512, 10.804], [2.057, 10.131, 6.297], [5.978, 1.662, 7.861], [2.707, 3.545, 16.561], [0.367, 6.387, 12.428], [1.831, 1.822, 9.122], [9.453, 3.037, 5.382], [3.985, 9.291, 7.772], [4.941, 5.082, 6.402], [0.579, 0.816, 8.834], [10.035, 4.465, 7.631], [1.264, 8.725, 8.361], [8.048, 9.364, 7.896], [1.68, 3.224, 8.428], [7.469, 8.053, 8.696], [3.668, 0.879, 12.151], [3.736, 7.118, 9.482], [3.389, 3.75, 15.019], [6.226, 5.941, 5.886], [8.746, 0.332, 5.766], [4.453, 5.622, 9.491], [1.026, 5.101, 11.652], [8.416, 2.32, 7.54], [8.39, 10.157, 10.38], [1.857, 2.138, 10.715], [5.539, 1.998, 6.315], [4.389, 0.881, 6.045], [5.829, 5.801, 10.401], [9.907, 9.576, 10.168], [7.783, 0.976, 9.647], [3.386, 0.126, 7.086], [6.984, 5.324, 15.798], [0.63, 5.107, 10.065], [2.026, 5.938, 6.25], [7.353, 8.977, 16.111], [3.355, 9.928, 11.461], [6.894, 3.536, 9.507], [6.88, 1.986, 5.393], [7.811, 8.13, 5.628], [4.512, 8.522, 9.073], [0.859, 4.606, 8.545], [8.33, 0.008, 11.957], [8.187, 8.588, 14.821], [1.22, 8.806, 6.739], [0.105, 6.862, 15.865], [2.547, 5.202, 12.173], [9.922, 4.499, 6.002], [8.8, 5.603, 5.607], [1.813, 5.718, 7.85], [5.887, 7.891, 8.555], [9.216, 0.611, 13.182], [0.277, 0.975, 12.685], [2.932, 9.033, 12.749], [4.932, 5.23, 8.006], [3.539, 5.602, 5.784], [2.008, 9.898, 10.534], [0.366, 3.656, 12.183], [0.9, 5.006, 5.486], [4.538, 9.442, 10.427], [0.825, 9.83, 9.467], [7.728, 8.573, 10.242], [6.046, 3.719, 12.05], [4.967, 3.49, 6.091], [1.839, 7.519, 5.996], [2.336, 2.992, 13.944], [8.409, 1.913, 5.968], [7.998, 6.759, 7.843], [3.024, 1.074, 8.33], [5.799, 5.158, 21.777], [6.91, 3.409, 21.487], [4.46, 0.012, 19.189], [9.632, 10.406, 21.289], [8.544, 8.957, 18.831], [7.241, 1.66, 23.301], [8.677, 2.035, 13.688], [4.432, 1.656, 23.253], [9.631, 3.402, 21.285], [3.134, 10.406, 22.876], [5.972, -0.009, 17.875], [1.662, 10.405, 21.484], [6.912, 10.411, 21.488], [2.565, 8.77, 16.682], [0.547, 1.656, 21.766], [5.418, 6.97, 17.644], [0.549, 8.656, 21.769], [1.99, 8.657, 23.299], [1.989, 1.658, 23.292], [8.386, 3.406, 22.874], [0.548, 5.155, 21.767], [9.651, 3.209, 19.168], [5.443, 3.446, 17.634], [9.129, 7.271, 15.376], [5.799, 8.66, 21.775], [0.67, 5.381, 15.533], [9.598, 7.092, 19.206], [5.436, 5.203, 19.609], [4.383, 10.409, 21.293], [4.064, 6.898, 19.068], [1.561, 5.058, 17.639], [8.386, 10.408, 22.876], [7.243, 5.157, 23.303], [1.605, 1.551, 17.127], [9.684, 1.657, 23.246], [4.433, 5.157, 23.252], [1.661, 6.906, 21.485], [5.796, 1.659, 21.776], [0.697, 1.63, 15.414], [4.743, 2.971, 14.592], [3.135, 6.905, 22.877], [3.132, 3.406, 22.876], [9.973, 10.375, 19.144], [9.629, 6.905, 21.285], [4.432, 8.656, 23.249], [5.6, 8.627, 19.693], [1.99, 5.156, 23.298], [8.642, 1.379, 18.699], [5.608, 1.771, 19.713], [8.388, 6.906, 22.877], [7.242, 8.662, 23.303], [0.428, 1.65, 19.711], [4.23, 3.344, 19.19], [0.099, 5.173, 19.525], [4.381, 6.906, 21.292], [9.684, 5.154, 23.242], [4.381, 3.406, 21.294], [1.662, 3.408, 21.481], [9.684, 8.651, 23.245], [7.91, 3.812, 18.436], [1.116, 8.008, 15.364], [7.836, 6.649, 18.401], [3.221, 1.603, 18.698], [6.79, 8.527, 17.949], [2.92, 4.871, 19.113], [6.911, 6.91, 21.492], [6.91, 1.91, 17.792], [6.585, 5.2, 17.704], [2.632, 6.804, 17.603], [3.381, 8.951, 18.591], [2.868, 0.28, 16.161], [0.403, 3.322, 17.64], [3.712, 8.25, 15.34], [7.441, 7.578, 13.793], [0.377, 8.582, 19.728], [8.745, 6.724, 12.154], [0.731, 10.32, 17.645], [7.406, 2.176, 16.033], [0.074, 6.732, 17.489], [8.597, 5.056, 13.875], [2.655, 7.005, 13.765], [3.546, 5.323, 14.804], [3.736, 4.325, 10.074], [-0.071, 3.462, 14.36], [7.894, 6.076, 14.789], [9.113, 9.799, 14.225], [3.783, 3.23, 11.919], [2.311, 0.623, 14.023], [8.208, 5.074, 11.076], [0.733, 2.206, 11.745], [6.9, 3.409, 14.283]]}, "run_times": ["melt and quench of 2 cells with the learned potential PET-MAD, 64 runs (163 atoms): 2,070 to 7,181 s each on 4 vCPUs (AMD EPYC, Intel Xeon).", "r²SCAN relaxation in VASP, 127 runs (163 atoms): 736 to 7,932 s each on 16 vCPUs (AMD EPYC, Intel Xeon).", "HSE06 single point in VASP, 4 runs (163 atoms): 1,262 to 3,246 s each on 16 vCPUs (AMD EPYC)."]}